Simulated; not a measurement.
{"formula": "MgZnSe2", "space_group": "R3m", "property": "point defect", "of": {"defect": "Li on Zn's site"}, "method": {"name": "r²SCAN+rVV10 supercell at one k-point, searched from several starting structures in PBEsol, corrected for its size, and set against HSE06's band edges", "program": "VASP 6.6.1, with our DFT code for the band edges and the permittivity, and pydefect 0.10.1 for the correction", "known_error": "Twenty-four acceptors' levels were 0.26 eV from measured ones on average, and mostly too deep, and localised holes were up to 0.8 eV too deep; formation energies were 0.5 eV off for Schottky and Frenkel pairs, nearly all in halides, and a like calculation of neutral oxygen vacancies was 0.8 eV off."}, "notes": ["Charges from +1 to −1 were calculated, in a supercell of 48 atoms whose images lie 10.8 Å apart. There, at one mean-value k-point, away from Γ, VASP relaxed nine defect structures with PBEsol, and then, with r²SCAN+rVV10, the best at each charge that the defect held. A relaxation stops, often at its first step in the second functional, once it is predicted to gain under 4 meV more in the first or 8 meV in the second, and that gain is counted. One that runs out of steps may have up to 50 meV left. The size correction (after Kumagai and Oba) uses a static permittivity of 7.7 to 8.2 by axis.", "The remaining notes are on the crystal's structure and ground state.", "The gap in r²SCAN+rVV10 is typically 20 to 30% too narrow, by our tests."], "caution": "Some of these results are doubtful; see the notes after them.", "values": {"host_band_gap_eV": 2.77, "stable_charges": [0, -1], "further_charges_may_be_stable": true, "transition_levels": [{"charges": "0/-1", "above_valence_band_eV": 0.58, "below_conduction_band_eV": 2.19, "kind": "hole localised at the defect"}], "formation_energy_with_fermi_level_at_valence_band_top_eV": {"+1": 1.61, "0": 0.99, "-1": 1.57}, "formation_energy_with_fermi_level_in_mid_gap_eV": 0.19, "growth_for_these_energies": {"favours_the_defect": "most", "chemical_potentials_from_elements_at_0_K_eV": {"Li": -2.1, "Zn": -1.59}, "in_equilibrium_with": ["the phases into which the crystal would decompose, in its place", "solid MgSe from the Materials Project", "solid ZnSe from the Materials Project", "solid Li₂Se from the Materials Project", "solid MgSe₂ from the Materials Project"]}, "unpaired_electrons": {"0": 1, "-1": 0}, "capture_of_a_carrier": {"charge_before": 0, "captures": "electron", "zero_phonon_line_eV": 2.19, "relaxation_energy_eV": 0.52, "mean_phonon_energy_meV": 29, "huang_rhys_factor": 17.7, "classical_barrier_to_nonradiative_capture_eV": 1.33, "emission_peak_if_radiative_eV": 1.67, "emission_width_at_300_K_eV": 0.41}}, "structure": {"cell": {"a": 4.084, "c": 20.106}, "sites": [["Mg", "3a", 0, 0, 0], ["Zn", "3a", 0, 0, 0.5001], ["Se", "3a", 0, 0, 0.1279], ["Se", "3a", 0, 0, 0.6216]], "relaxed_in": "r²SCAN+rVV10", "starting_structure": "a calculated one from the Alexandria database"}, "ground_state": {"method": "r²SCAN+rVV10", "program": "our DFT code", "energy_above_hull_meV_per_atom": 32, "magnetic_order": "none"}, "notes_on_the_results": {"notes": ["Aligned by the mean electrostatic potential, HSE06's valence-band top lies 0.33 eV below r²SCAN+rVV10's, and its conduction-band bottom 0.21 eV above r²SCAN+rVV10's, whose gap is 2.22 eV with the supercell's settings. Unless it is said below, a deep level stays put while those edges move, so its depth changes by that edge's shift.", "At the level (0/−1) the hole is localised on a single Se (one with 1 Li and 3 Mg neighbours). Its energy is taken from the orbital that it empties, in the distorted cell with that orbital filled, since r²SCAN would spread it out, and moves with the valence-band top from r²SCAN to HSE06. It isn't known whether the defect can turn positive, since no starting structure put a second hole into the first one's distortion.", "At a charge of −1, it has 4 Se at 2.47 to 2.54 Å, where Zn had 4 Se at 2.44 to 2.48 Å. At a charge of 0 the defect has the localised hole. 56% of its orbital is on one Se, with 12% in all on two more Se nearby. The first Se's bond to Li, of 2.47 Å, lengthens by 0.44 Å, and its 3 bonds to Mg, of 2.49 Å, lengthen by 0.06 Å. The Se moves 0.35 Å relative to those neighbours.", "At a charge of +1 it or the atoms near it can rearrange, but the best such structure that was found misses being stable by 0.62 eV where it comes nearest: it has 4 Se at 2.41 to 2.60 Å, where Zn had 4 Se at 2.44 to 2.48 Å, and lies 0.5 Å off the site, and 2 Se atoms have moved 0.8 to 0.9 Å off their sites, and two Se have formed a bond of 2.47 Å.", "These energies put the crystal 32 meV per atom above its competing phases of other formulas, so it is taken as level with them, which narrows the chemical potentials' range or fixes them.", "At a charge of 0 the defect can capture an electron from the conduction-band bottom, which frees 2.19 eV. The atoms then move, by 3.5 amu^½ Å in mass-weighted distance, and give 0.52 eV to phonons, so the emission peaks at 1.67 eV. Of that relaxation, 0.12 eV is the correction for the cell's size, mostly for the ions' polarisation beyond it. The motion and its forces are only those within the cell. By the forces that set off that motion, the phonons' mean energy is 29 meV, and so the Huang–Rhys factor is 18. That makes the band 0.29 eV wide at half its height in the cold, and 0.41 eV at 300 K. The two states' parabolas cross 1.3 eV up, which is the classical barrier to capture without light. Any error in HSE06's gap passes into these energies. Stiff modes rule the phonons' mean energy, so the Huang–Rhys factor is a lower bound. In our tests in GaN, this method's emission peaks were 0.15 to 0.9 eV too low.", "With the Fermi level less than 1.20 eV below the conduction-band bottom its energy is below zero, so it would form until it had pushed the Fermi level back.", "Only the nearest neighbours are listed, so longer bonds may be left out. HSE06 often makes so wide a gap too narrow, by a few tenths of an eV or, in the widest, by over 2 eV, so levels may lie further from one edge or both than is given, and one just inside the true gap may be missed. The edges' error also passes into the formation energies of charged states, and of those with a shallow or localised carrier.", "The remaining notes are on the crystal's structure and ground state.", "Another structure of this formula, one from Alexandria in space group Pna2_1, lies 8 meV per atom below the crystal."]}, "run_times": {"this_property": ["Our DFT code, r²SCAN single point, 2 runs (4 atoms): 5 s (108 k-points) and 8 s (500 k-points) on 4 vCPUs (AMD EPYC).", "Our DFT code, r²SCAN single point with band energies, 2 runs (4 atoms, 108 k-points): 4 s (bands at 3 k-points) and 6 s (bands at 68 k-points) on 4 vCPUs (AMD EPYC).", "Our DFT code, HSE06 single point (4 atoms, 108 k-points): 12 s on 16 vCPUs (AMD EPYC).", "Our DFT code, r²SCAN single point with band energies (4 atoms, 196 k-points, bands at 4 k-points): 4 s on 4 vCPUs (AMD EPYC).", "Our DFT code, r²SCAN DFPT Γ-point phonons, permittivity and Born charges with their ground state (4 atoms, 196 k-points, further k-points of its own for the field's response): 30 s on 4 vCPUs (AMD EPYC).", "pydefect, finite-size charge corrections, 16 runs: 2 to 4 s each on 4 vCPUs, summing to 40 s.", "Its runs, timed or not, include those on the perfect crystal, and any on an element, but not those behind its hull of competing phases."]}}